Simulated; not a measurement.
{"formula": "CdO", "space_group": "Fm-3m", "property": "relaxed structure and ground state", "method": {"name": "PBE0", "program": "dft", "in_general": "The crystal is relaxed with density functional theory in a plane-wave PAW code, using PBE0, a hybrid functional with a quarter of exact exchange, with spin. DFT starts from a learned potential's guess (PET-MAD or PET-OMat) where that lies near the starting structure, and from the starting structure too where the guess goes far. A few collinear magnetic orders are tried wherever a moment survives, and the relaxation keeps the starting symmetry unless such an order lowers it. All this is at 0 K, for perfectly ordered crystals, without zero-point energy, spin–orbit coupling, a Hubbard U or long-range dispersion forces. Here r²SCAN relaxes each crystal first and searches its magnetic orders. PBE0 then relaxes it again on a coarser k-mesh, and its energy is corrected to the usual mesh by the change that r²SCAN shows between the two. In HSE06, where we tested it, that leaves an error of about 2 meV per atom in an insulator, and up to 20 in a metal. Where both functionals give a crystal no moments and a gap of over 0.15 eV, and r²SCAN shows that the coarser mesh displaces its structure, that is corrected in the same way."}, "structure": {"cell": {"a": 4.704}, "sites": [["Cd", "4a", 0, 0, 0], ["O", "4b", 0.5, 0.5, 0.5]], "relaxed_in": "PBE0", "starting_structure": "a measured one from the Crystallography Open Database", "before_relaxation": {"space_group": "Fm-3m", "cell": {"a": 4.696}, "sites": [["Cd", "4a", 0, 0, 0], ["O", "4b", 0.5, 0.5, 0.5]]}}, "values": {"volume_Å3_per_atom": 13.01, "density_g_per_cm3": 8.19, "formation_energy_eV_per_atom": -1.051, "band_gap_eV": 1.56, "least_direct_gap_eV": 2.92, "magnetic_order": "none"}, "measured": ["Measured at an unlisted temperature: a = 4.696 Å (Zhang, Physics and Chemistry of Minerals, 1999; COD 9006671). The relaxed volume is 0.5% larger."], "notes_on_the_results": {"notes": ["Relaxed CdO: space group Fm-3m, 2 atoms in the primitive cell, 13.01 Å³ per atom, 8.19 g/cm³", "Neighbours: Cd has 6 O at 2.35 Å [CdO₆ octahedron]. O has 6 Cd at 2.35 Å. The shortest Cd–Cd distance is 3.33 Å.", "Formation energy: −1.051 eV per atom, from hcp Cd (space group P6_3/mmc) and O₂ molecules.", "Magnetism: no moments. No lower state with moments came from a search in r²SCAN.", "PBE0 began from r²SCAN's result, and ran on a coarser k-mesh. r²SCAN makes this crystal a metal, unlike PBE0, so it can't correct the energy for that mesh, which may leave it off by up to about 20 meV per atom.", "r²SCAN had relaxed the crystal to 13.03 Å³ per atom.", "Band gap (PBE0): 1.56 eV, indirect, from L to Γ. The least direct gap is 2.92 eV, at Γ. On this structure r²SCAN's gap is 0.10 eV, and its least direct gap is 1.46 eV."]}, "run_times": {"this_calculation": ["r²SCAN single point, 7 runs (2 atoms): from 1 s (7×7×7 k-mesh, spin-polarised) to 9 s (20×20×20 k-mesh) on 4 vCPUs, summing to 19 s.", "r²SCAN relaxation, 2 runs (2 atoms, 3 steps): 2 s (9×9×9 k-mesh) and 5 s (20×20×20 k-mesh) on 4 vCPUs (Intel Xeon).", "PBE0 relaxation (2 atoms, 12×12×12 k-mesh, 3 steps): 47 s on 16 vCPUs (Intel Xeon).", "r²SCAN single point with band energies, 2 runs (2 atoms, 12×12×12 k-mesh): 4 s (bands at 5 k-points) and 7 s (bands at 256 k-points) on 4 vCPUs (Intel Xeon).", "PBE0 single point (2 atoms, 8×8×8 k-mesh): 12 s on 16 vCPUs (Intel Xeon).", "Together these used 18 vCPU-minutes."]}}